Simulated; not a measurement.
{"formula": "NaLiHSiB3O8", "space_group": "P2_1/c", "property": "relaxed structure and ground state", "method": {"name": "r²SCAN0", "program": "dft", "in_general": "The crystal is relaxed with density functional theory in a plane-wave PAW code, using r²SCAN0, a hybrid of r²SCAN with a quarter of exact exchange, with spin. DFT starts from a learned potential's guess (PET-MAD or PET-OMat) where that lies near the starting structure, and from the starting structure too where the guess goes far. A few collinear magnetic orders are tried wherever a moment survives, and the relaxation keeps the starting symmetry unless such an order lowers it. All this is at 0 K, for perfectly ordered crystals, without zero-point energy, spin–orbit coupling, a Hubbard U or long-range dispersion forces. Here r²SCAN relaxes each crystal first and searches its magnetic orders. r²SCAN0 then relaxes it again on a coarser k-mesh, and its energy is corrected to the usual mesh by the change that r²SCAN shows between the two. In HSE06, where we tested it, that leaves an error of about 2 meV per atom in an insulator, and up to 20 in a metal. Where both functionals give a crystal no moments and a gap of over 0.15 eV, and r²SCAN shows that the coarser mesh displaces its structure, that is corrected in the same way."}, "values": {"volume_Å3_per_atom": 9.71, "density_g_per_cm3": 2.5, "formation_energy_eV_per_atom": -2.568, "band_gap_eV": 8.36, "least_direct_gap_eV": 8.36, "magnetic_order": "none"}, "structure": {"cell": {"a": 6.715, "b": 13.728, "c": 7.64, "beta": 124.18}, "sites": [["Na", "4e", 0.0271, 0.0081, 0.2456], ["Li", "4e", 0.4594, 0.2003, 0.129], ["H", "4e", 0.3124, 0.615, 0.0552], ["Si", "4e", 0.0419, 0.7477, 0.7052], ["B", "4e", 0.2339, 0.1515, 0.6872], ["B", "4e", 0.3173, 0.6502, 0.5805], ["B", "4e", 0.4647, 0.0054, 0.7172], ["O", "4e", 0.0307, 0.154, 0.7113], ["O", "4e", 0.1239, 0.6583, 0.3576], ["O", "4e", 0.1871, 0.2218, 0.5239], ["O", "4e", 0.2492, 0.0513, 0.6223], ["O", "4e", 0.2724, 0.7158, 0.7055], ["O", "4e", 0.3184, 0.5468, 0.643], ["O", "4e", 0.4547, 0.1736, 0.8846], ["O", "4e", 0.4683, 0.5912, 0.167]], "relaxed_in": "r²SCAN0", "starting_structure": "a measured one from the Crystallography Open Database", "before_relaxation": {"space_group": "P2_1/c", "cell": {"a": 6.762, "b": 13.802, "c": 7.688, "beta": 124.09}, "sites": [["Na", "4e", 0.0267, 0.0094, 0.2456], ["Li", "4e", 0.462, 0.1995, 0.1383], ["H", "4e", 0.301, 0.6007, 0.064], ["Si", "4e", 0.0378, 0.7461, 0.7048], ["B", "4e", 0.2096, 0.1602, 0.6623], ["B", "4e", 0.308, 0.6507, 0.584], ["B", "4e", 0.471, 0.0022, 0.714], ["O", "4e", 0.0267, 0.1517, 0.7127], ["O", "4e", 0.115, 0.6584, 0.3491], ["O", "4e", 0.1843, 0.2241, 0.5105], ["O", "4e", 0.2543, 0.0506, 0.6239], ["O", "4e", 0.2673, 0.7182, 0.7102], ["O", "4e", 0.3154, 0.544, 0.648], ["O", "4e", 0.4511, 0.1725, 0.8802], ["O", "4e", 0.4701, 0.5949, 0.1638]]}}, "measured": ["Measured at 298 K: a = 6.762 Å, b = 13.802 Å, c = 7.688 Å and β = 124.09° (Whitfield et al., Acta Crystallographica B, 2007; COD 2102838). The relaxed volume is 1.9% smaller. In the measured cell, the relaxed fractional coordinates put every atom within 0.24 Å of its measured place. One B atom's 4 nearest O in the measured crystal lie at a mean of 1.52 Å, and in the relaxed one the same atoms lie at a mean of 1.46 Å. Either the calculation or the measurement may be at fault, since published coordinates are often much less sure than the cell."], "notes_on_the_results": {"notes": ["Relaxed NaLiHSiB₃O₈: space group P2_1/c, 60 atoms in the primitive cell, 9.71 Å³ per atom, 2.50 g/cm³", "Neighbours: Na has 6 O at 2.24 to 2.69 Å [2 more O at 3.21 to 3.27 Å]. Li has 4 O at 1.87 to 2.01 Å [LiO₄ tetrahedron, angles 102 to 121°; 1 more O at 2.62 Å]. H has 1 O at 0.96 Å, and faces 1 O at 2.11 Å (O–H···O 173°). Si has 4 O (3 at 1.61 and 1 at 1.63 Å) [SiO₄ tetrahedron, angles 106 to 114°]. B1 and B2 have 4 O at 1.43 to 1.50 Å. B3 has 3 O (2 at 1.36 and 1 at 1.38 Å). O1 and O2 have 1 B at 1.45 to 1.48 Å, 1 Si at 1.61 to 1.63 Å (B–O–Si 125 to 129°) and 1 Na at 2.24 to 2.31 Å. O3 and O5 have 1 B at 1.46 Å, 1 Si at 1.61 Å (B–O–Si 136°) and 1 Li at 1.87 to 1.90 Å. O4 and O6 have 2 B at 1.36 to 1.50 Å (117 to 120° apart) and 2 Na at 2.46 to 2.69 Å. O7 has 2 B at 1.43 and 1.44 Å (121° apart) and 1 Li at 1.89 Å. O8 has 1 H at 0.96 Å, 1 B at 1.38 Å and 1 Li at 2.01 Å. The shortest Li–Si distance is 2.93 Å, Na–B 2.98 Å, Na–Si 3.43 Å, Na–Na 3.57 Å and Si–Si 3.82 Å.", "DFT ends in this structure both from the starting structure and from a learned potential's guess. Those two relaxations were in r²SCAN, from whose result r²SCAN0 went on.", "Formation energy: −2.568 eV per atom, from bcc Na (space group Im-3m), bcc Li (space group Im-3m), H₂ molecules, Si (space group Fd-3m), α-rhombohedral B (space group R-3m) and O₂ molecules.", "Magnetism: no moments.", "r²SCAN had relaxed the crystal to 9.85 Å³ per atom.", "Band gap (r²SCAN0): 8.36 eV, direct, at Γ. On this structure r²SCAN's gap is 6.07 eV, and direct."]}, "run_times": {"this_calculation": ["The learned potential PET-MAD, first guess at the structure, which DFT may not use (60 atoms): 22 s on 4 vCPUs (AMD EPYC).", "r²SCAN single point, 4 runs (60 atoms): from 12 s (18 k-points, spin-polarised) to 27 s (90 k-points) on 16 vCPUs, summing to 86 s.", "r²SCAN single point (60 atoms, 6 k-points): 12 s on 4 vCPUs (AMD EPYC).", "r²SCAN relaxation, 2 runs (60 atoms): 11 s (18 k-points, 5 steps) and 12 s (12 k-points, 7 steps) on 16 vCPUs (AMD EPYC).", "r²SCAN0 relaxation (60 atoms, 6 k-points, 6 steps): 52 s on 16 vCPUs (AMD EPYC).", "r²SCAN single point with band energies, 2 runs (60 atoms, 18 k-points): 29 s (bands at 72 k-points) and 36 s (bands at 7 k-points) on 16 vCPUs (AMD EPYC).", "r²SCAN0 single point with band energies (60 atoms, 12 k-points, bands at 1 k-point): 50 s on 16 vCPUs (AMD EPYC).", "Together these used 76 vCPU-minutes."]}}